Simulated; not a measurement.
{"formula": "LiGa(PO4)F", "space_group": "P-1", "property": "spin–orbit splittings at the band edges", "method": {"name": "r²SCAN with spin–orbit coupling", "program": "dft", "known_error": "In our tests on 11 semiconductors with no atom heavier than tellurium, r²SCAN's split-off energies were typically 5% under the measured ones (in Carrier and Wei, arXiv:cond-mat/0403409), while its gaps are usually too narrow, and its spin splittings have had only one test against measurement (Sakano et al., arXiv:1205.3005)."}, "notes": ["The bands, and so the gap, were made self-consistent with spin–orbit coupling, with no atom moved.", "The crystal has an inversion, which with time reversal keeps every level twofold, so no band's spins are split.", "The remaining notes are on the crystal's structure and ground state.", "The gap in r²SCAN is typically 20 to 30% too narrow, by our tests."], "structure": {"cell": {"a": 5.097, "b": 5.222, "c": 7.155, "alpha": 107, "beta": 108.61, "gamma": 98.35}, "sites": [["Li", "2i", 0.2729, 0.6195, 0.1959], ["Ga", "1a", 0, 0, 0], ["Ga", "1b", 0, 0, 0.5], ["P", "2i", 0.3216, 0.6441, 0.7614], ["O", "2i", 0.1152, 0.6655, 0.8826], ["O", "2i", 0.2551, 0.7909, 0.604], ["O", "2i", 0.3067, 0.3367, 0.6548], ["O", "2i", 0.3668, 0.2398, 0.0766], ["F", "2i", 0.1278, 0.934, 0.2637]], "relaxed_in": "r²SCAN", "starting_structure": "a calculated one from the Materials Project"}, "values": {"r²SCAN_gap_without_the_coupling_eV": 5.44, "r²SCAN_gap_with_the_coupling_eV": 5.44, "valence_top_at": "Γ", "conduction_bottom_at": "Γ", "valence_spin_splitting_meV": 0, "valence_spin_splitting_coefficient_α_eV_Å": 0, "conduction_spin_splitting_meV": 0, "conduction_spin_splitting_coefficient_α_eV_Å": 0}, "ground_state": {"method": "r²SCAN", "program": "dft", "energy_above_hull_meV_per_atom": 0, "magnetic_order": "none"}, "notes_on_the_results": {"notes": ["Without the coupling, neither edge is a threefold level that lies clear of the other bands, so no split-off energy is given."]}, "run_times": {"this_property": ["r²SCAN+SOC single point with band energies (16 atoms, 60 k-points, with a search for the band edges over many further k-points): 14 s on 16 vCPUs (Intel Xeon)."]}}